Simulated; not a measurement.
{"material": "amorphous Ge₂₀Si₁₂As₅Se₆₃", "family": "infrared chalcogenide glasses", "design": {"base": "Se", "second": "Ge", "second_percent": 20, "third": "As", "third_percent": 5, "fourth": "Si", "fourth_percent": 12}, "nominal_atomic_percent": {"As": 5.0, "Ge": 20.0, "Se": 63.0, "Si": 12.0}, "method": "One cell of this glass, which learned potentials quenched from the melt and DFT then relaxed. One cell's values scatter about the glass's. The melts were cooled under a load, which was chosen to bring six trial glasses near their measured densities. So fast a quench leaves more disorder than a real glass has, and the composition may really crystallise or unmix. VASP then calculated the cells in r²SCAN+rVV10 at one k-point, without spin. A learned potential proposes how the ions follow a strain or a field, and directions in which it slides are pinned. That can leave one cell's modulus a fifth too high. The moduli are Voigt's averages, an upper bound. Neighbours are counted within 0.4 Å of the sum of their covalent radii but not across four-membered rings, and their means are over the atoms. The mean bond length averages each kind of bond's median. The formation energy is from the elements' crystals and molecules, with no correction. The electrons' responses are plain r²SCAN's. The spectrum is of independent electrons on a finer mesh, with the empty bands raised by HSE06's shift. Tauc's line is fitted where α is 100,000 to 400,000 per cm. The index is at 1550 nm, from that spectrum alone. The index leaves out the defects' absorption, below the Tauc gap or under 0.25 eV in r²SCAN. A nearly gapless cell's index can be a fifth from the others'.", "check_against_measurements": {"summary": "Against measurements on chalcogenide films and glasses, this method's mean error, and its root-mean-square error in a change, were: density 3% low and 4% (32 cases, and 1 with no value); Young's modulus 14% low and 20% (32 cases); index 7% high and 11% (18 cases); dielectric constant κ 4% high and 24% (8 cases, and 2 with no value); Tauc gap 22% low and 29% (27 cases). Over amorphous materials of all sorts, they were 1% high and 2% for 50 bond lengths, and 1% high and 13% for 53 coordination numbers. Between like materials the Tauc gap did no better than predicting no change. There were too few cases to judge dielectric constant κ. No formation energy or thermal conductivity was compared.", "properties": {"density": {"bar": "met", "least_change_taken_as_resolved": "10%"}, "Young's modulus": {"bar": "missed, with an error in a change of 20%, against a bar of 13% and 44% for predicting no change", "least_change_taken_as_resolved": "22%"}, "refractive index": {"bar": "missed, with an error in a change of 11%, against a bar of 3.5% and 22% for predicting no change", "least_change_taken_as_resolved": "13%"}, "mean bond length": {"bar": "missed, with an error in a change of 2.7% among films, against a bar of 2% and 22% for predicting no change", "least_change_taken_as_resolved": "4%"}, "mean coordination number": {"bar": "missed, with an error in a change of 13% (15% among films), against a bar of 10% and 69% for predicting no change", "least_change_taken_as_resolved": "17%"}}, "failed": {"Tauc gap, between like materials": "an error in a change of 29%, against a bar of 9% and 24% for predicting no change"}}, "atoms_in_the_cell": {"As": 6, "Ge": 20, "Se": 64, "Si": 12}, "density_g_per_cm3": 4.058, "youngs_modulus_gpa": 18.412, "mean_coordination": 2.667, "mean_bond_length_angstrom": 2.362, "formation_energy_ev_per_atom": -0.251, "static_dielectric_constant": 8.985, "refractive_index": 2.495, "tauc_gap_ev": 1.624, "bulk_modulus_gpa": 13.299, "shear_modulus_gpa": 7.253, "electronic_dielectric_constant": 6.167, "hse06_gap_between_levels_at_gamma_ev": 1.434, "failures": [], "structure_from_the_learned_potential": {"cubic_cell_side_angstrom": 14.369, "positions_angstrom": {"As": [[3.783, 2.774, 3.177], [10.903, 9.045, 10.351], [1.952, 11.116, 7.79], [3.36, 7.65, 0.761], [4.76, 3.931, 10.413], [4.934, 11.338, 5.418]], "Ge": [[7.361, 10.539, 11.609], [8.468, 4.323, 0.024], [13.257, 5.405, 13.507], [1.78, 8.916, 2.252], [12.584, 8.278, 4.674], [11.297, 2.07, 5.513], [7.633, 6.971, 5.731], [0.349, 3.849, 1.776], [6.746, 7.515, 0.282], [1.643, 10.663, 4.028], [2.179, 9.51, 9.597], [10.315, 5.881, 3.134], [12.967, 2.734, 8.065], [12.78, 12.897, 13.566], [4.328, 1.804, 14.002], [0.052, 8.192, 11.518], [6.59, 12.639, 4.139], [10.654, 7.998, 7.084], [0.457, 12.504, 10.785], [13.912, 1.156, 0.306]], "Se": [[2.087, 1.843, 8.445], [10.595, 3.402, 0.472], [8.944, 6.605, 0.31], [10.508, 2.769, 7.79], [11.938, 0.74, 13.494], [8.795, 11.676, 4.19], [3.018, 12.503, 4.497], [13.406, 5.772, 1.66], [2.276, 4.661, 2.859], [9.663, 3.25, 4.215], [1.405, 10.221, 11.766], [0.501, 7.543, 4.233], [3.105, 1.1, 1.567], [5.41, 2.905, 6.789], [6.337, 0.588, 13.654], [6.303, 0.447, 9.886], [7.279, 0.489, 4.769], [13.526, 2.856, 5.756], [8.673, 12.614, 12.221], [5.256, 6.917, 2.056], [14.207, 11.858, 8.471], [7.293, 3.164, 1.752], [0.092, 9.498, 0.662], [11.374, 8.959, 2.779], [0.58, 7.799, 9.221], [11.455, 6.288, 5.483], [1.502, 9.108, 5.857], [5.595, 7.139, 12.592], [3.257, 1.138, 11.991], [12.248, 9.68, 6.539], [3.64, 12.733, 8.438], [12.998, 0.593, 9.052], [11.065, 6.931, 9.11], [2.569, 1.612, 4.919], [11.169, 14.111, 5.326], [9.711, 1.414, 11.014], [4.453, 4.164, 14.275], [5.278, 6.733, 5.904], [0.974, 6.641, 13.021], [12.193, 8.256, 12.258], [8.475, 8.876, 6.841], [5.281, 9.517, 3.871], [2.229, 5.002, 6.949], [4.488, 9.127, 9.63], [0.646, 3.157, 13.834], [13.692, 1.844, 2.585], [8.916, 8.54, 11.445], [5.85, 12.714, 1.866], [7.746, 3.96, 12.199], [8.246, 5.025, 6.919], [2.541, 4.767, 10.853], [8.189, 6.982, 3.468], [4.618, 12.055, 11.929], [0.603, 13.417, 0.026], [11.461, 11.617, 0.749], [9.468, 13.437, 8.444], [13.859, 11.692, 3.741], [13.771, 4.461, 9.421], [7.115, 11.246, 9.164], [3.698, 10.09, 0.493], [5.687, 5.868, 9.369], [9.763, 0.124, 1.921], [12.495, 12.06, 11.405], [7.378, 9.771, 0.591]], "Si": [[10.732, 0.797, 9.124], [1.613, 4.032, 8.949], [4.96, 11.366, 9.732], [12.952, 10.481, 2.018], [5.647, 4.815, 12.453], [8.389, 13.933, 10.433], [5.564, 10.483, 1.795], [9.399, 2.33, 2.087], [3.13, 2.914, 6.694], [5.99, 5.058, 7.288], [9.231, 13.89, 4.078], [5.189, 14.276, 11.798]]}}, "structure_relaxed_by_dft": {"cubic_cell_side_angstrom": 14.397, "positions_angstrom": {"As": [[3.739, 2.819, 3.095], [10.95, 8.997, 10.476], [1.679, 11.343, 8.036], [3.266, 7.836, 1.0], [4.718, 4.047, 10.44], [4.915, 11.419, 5.422]], "Ge": [[7.261, 10.598, 11.515], [8.326, 4.192, 0.068], [13.184, 5.096, 13.342], [1.627, 8.709, 2.722], [12.758, 8.204, 4.788], [11.454, 2.234, 5.367], [7.816, 7.022, 5.801], [0.177, 3.636, 1.674], [6.672, 7.515, 0.322], [1.618, 10.756, 4.152], [1.925, 9.62, 9.879], [10.405, 5.681, 3.294], [13.656, 2.276, 7.757], [12.827, 12.661, 13.4], [4.344, 1.783, 13.999], [0.008, 8.134, 11.773], [6.698, 12.666, 4.236], [10.795, 7.941, 7.217], [14.394, 13.295, 10.361], [13.859, 0.921, 0.157]], "Se": [[2.345, 2.047, 8.465], [10.452, 3.234, 0.458], [8.814, 6.481, 0.374], [11.026, 2.735, 7.747], [11.827, 0.426, 13.481], [8.882, 11.686, 4.417], [3.119, 12.567, 4.248], [13.212, 5.493, 1.471], [2.092, 4.562, 2.717], [9.514, 3.202, 4.274], [1.459, 10.047, 12.133], [0.513, 7.278, 4.347], [3.171, 1.042, 1.56], [5.609, 2.984, 6.728], [6.305, 0.496, 13.552], [6.197, 0.418, 9.76], [7.383, 0.474, 4.895], [13.419, 3.335, 5.018], [8.521, 12.731, 12.163], [5.216, 6.956, 2.149], [14.132, 12.595, 7.917], [7.168, 3.002, 1.779], [0.132, 9.231, 0.927], [11.439, 8.959, 2.975], [0.291, 8.012, 9.376], [11.57, 6.24, 5.622], [1.729, 9.665, 6.32], [5.432, 7.199, 12.691], [3.207, 1.179, 11.998], [12.472, 9.564, 6.712], [3.574, 12.832, 8.227], [12.945, 0.96, 10.063], [11.094, 6.866, 9.278], [2.69, 1.647, 4.942], [11.333, 14.245, 5.339], [9.45, 1.659, 10.884], [4.377, 4.15, 14.329], [5.456, 6.807, 6.051], [0.868, 6.443, 13.127], [12.148, 8.233, 12.446], [8.676, 8.933, 6.911], [5.406, 9.572, 3.961], [2.503, 5.132, 6.786], [4.197, 9.241, 9.404], [0.54, 2.976, 13.743], [13.706, 1.561, 2.452], [8.882, 8.711, 11.546], [6.102, 12.733, 1.917], [7.625, 4.016, 12.241], [8.474, 5.075, 6.99], [2.589, 5.122, 10.67], [8.312, 6.93, 3.532], [4.441, 12.088, 11.768], [0.635, 13.288, 14.103], [11.557, 11.414, 0.64], [9.596, 13.515, 8.518], [13.882, 11.782, 3.721], [13.882, 4.449, 8.96], [6.996, 11.233, 9.011], [3.769, 10.191, 0.602], [6.085, 5.78, 9.505], [9.769, 0.038, 2.026], [12.584, 11.812, 11.24], [7.441, 9.734, 0.645]], "Si": [[10.811, 0.911, 9.237], [1.694, 4.254, 8.783], [4.852, 11.434, 9.581], [12.999, 10.418, 2.081], [5.539, 4.89, 12.523], [8.341, 14.091, 10.387], [5.657, 10.515, 1.852], [9.306, 2.231, 2.157], [3.329, 3.02, 6.64], [6.22, 5.093, 7.355], [9.361, 13.902, 4.229], [5.097, 14.297, 11.693]]}}, "run_times": ["melt and quench on a learned NEP in LAMMPS, and an anneal on PET-MAD-S 1.6, 6 runs (98 to 102 atoms): 670 to 1,155 s each on 4 vCPUs (AMD EPYC, Intel Xeon).", "r²SCAN+rVV10 relaxation in VASP, 6 runs (98 to 102 atoms): 418 to 1,386 s each on 16 vCPUs (AMD EPYC, Intel Xeon).", "r²SCAN response to a field in VASP, 4 runs (98 to 102 atoms): 977 to 1,937 s each on 16 vCPUs (AMD EPYC, Intel Xeon).", "r²SCAN+rVV10 force constants in VASP, 4 runs (98 to 102 atoms): 409 to 655 s each on 16 vCPUs (AMD EPYC, Intel Xeon).", "r²SCAN+rVV10 elastic constants in VASP, 6 runs (98 to 102 atoms): 661 to 1,001 s each on 16 vCPUs (AMD EPYC, Intel Xeon).", "HSE06 levels in VASP, 4 runs (98 to 102 atoms): 137 to 190 s each on 16 vCPUs (AMD EPYC, Intel Xeon).", "r²SCAN optical spectrum in VASP, 4 runs (98 to 102 atoms): 361 to 513 s each on 16 vCPUs (Intel Xeon)."]}